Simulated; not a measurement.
{"film": "amorphous Ga–Zn oxide (Ga:Zn = 1:5)", "defect": "an oxygen vacancy", "method": "Plane-wave PAW DFT in VASP 6.6.1, with the potentials In_d, Ga_d_GW, Zn, O and H, at 450 eV, in a periodic amorphous cell of about 72 metal atoms, made self-consistent at the one k-point (¼, ¼, ¼). Each run begins with a rough one in PBEsol, which in a charged cell gives a BRMIX warning, as it starts from neutral atoms. Every run is a single point at a structure that r²SCAN relaxed in our DFT code, in a cell that a learned potential had quenched. A defect's structure is a minimum from a search about one site. It needn't be the lowest there, nor its charge the stable one. The cell has one defect for about 100 O, and a uniform background cancels any charge. Its O are matched to the perfect film's by the least movement, which also names any vacant site, and a distance from the defect is from the nearest of that site and its H. r²SCAN and LAK are meta-GGAs, and HSE06 is a screened hybrid. A shift is a core electron's binding energy, as XPS sees it, less its element's mean in the perfect cell. An initial-state shift has no hole, and is that of the depth of r²SCAN's 1s level, for the metals too. A shift with the hole comes from the cost in total energy of taking an electron from one atom's O 1s, In 3d, Ga 2p or Zn 2p shell and out of the cell, while the valence electrons relax, without spin, and the atoms and the other core electrons are held. That cost less the 1s level's depth is set against its mean over eight O, or two atoms of that metal, drawn at random from the perfect cell, and the difference is added to the initial-state shift. A defect's cell is aligned with the perfect one on the levels of the half of the atoms that lie furthest from the defect. The atoms described are any hydroxyl's O, the nearest metal to any H on metal and, where electrons are trapped, the nearby metal or pair of metals whose spheres gain most s electrons in r²SCAN. Beside an H, those must also match the metals that hold the electrons in our DFT code. If that leaves no O or no metal, the most changed one is added, which is that within 4 Å whose 1s level the defect moves most, up or down. In, Ga and Zn count as bonded to O within 2.65, 2.35 and 2.5 Å, and to H within 2.45, 2.2 and 2.25, and H to O within 1.3.", "film's_making": "The film is modelled by 7 cubic, periodic and stoichiometric cells of 150 atoms, with no surface and no hydrogen of their own. A learned potential cooled each from a melt, at 30 K/ps from 1,900 to 700 K, at no pressure. Most compositions were cooled more slowly, but those like this one then tend to crystallise. 1 more of this film's cells was dropped for beginning to crystallise. r²SCAN relaxed the cells to zero pressure, though a cube keeps a shear stress of about 1 GPa, and aged them: it put a vacancy (neutral, and +2) or a proton at each O, or a hydride beside each metal atom, relaxed, undid that and relaxed again, and kept any form that was over 0.04 eV lower with no O–O or metal–metal bond. A wider search can still find lower ones. A sputtered or ALD film isn't made so, and its structure may differ.", "known_errors": "An initial-state shift can have the wrong sign beside a defect: in our first 450 or so defects, r²SCAN's hole added 0.4 to 1.0 eV at a hydroxyl, and took 0.3 to 1.0 eV from a metal with trapped electrons, 0.2 ± 0.1 from a hydride's metal and 0.1 ± 0.2 from an O beside a vacancy. Beside a charged defect that was alone, with no free carriers, the shifts would be roughly 0.2 eV higher for each positive charge and lower for each negative one, which can be 100% of them, and that isn't added. The few drawn atoms leave the zero of the shifts with a hole unsure by about 0.04 eV, or 8% of a shift of 0.5 eV. In five defects' cells, a cutoff of 600 eV or four k-points moved r²SCAN's shifts by at most 0.01 eV, or 2% of their mean size. Between gases, such shifts were within about 5% of those of PySCF with all electrons, though each metal had only two or three gases. No larger cell was tried, and no second code has repeated a film.", "lab_check": "Against hydroxyls' measured O 1s shifts in eight crystalline hydroxides and oxyhydroxides, r²SCAN's were 14% (0.16 eV) off on average, mostly too small, which passes our bar of 25%. LAK's and HSE06's were 12% off. In amorphous InGaZnO₄, ZnGa₂O₄ and ZnAl₂O₄, seven separations of O 1s from a metal's line, less the same in that metal's own oxide, were 92% (0.23 eV) off in r²SCAN, which misses that bar, though the sources themselves scatter by 0.1 to 0.3 eV. The shifts of metal–metal bonds in GaSe and InSe had the right sign and were 33% too small, but are too few for a test. No shift at a vacancy or a hydride was checked.", "series": "XPS shifts: oxygen vacancies in amorphous Ga–Zn oxide (Ga:Zn = 1:5)", "cell": {"name": "cell 4, site 96", "atoms_with_no_defect": "Ga12 Zn60 O78", "side_Å": 12.46, "film's_density_g/cm³": 5.27}, "charge": "0", "metals_about_the_vacant_site_in_the_perfect_film": "Ga2Zn", "atoms_within_4_Å_of_the_defect_or_described_below,_by_their_numbers_in_this_cell,_xyz_in_Å": "the vacant site: 0.00 0.00 0.00; Ga 9: -1.51 0.09 -0.46; Ga 5: 0.70 0.84 -1.37; Zn 16: 0.14 -2.04 1.40; O 73: -2.45 -0.57 1.02; O 143: 2.20 1.53 -0.45; O 125: -1.68 -0.86 -2.06; O 96: 1.89 -1.29 1.87; O 115: 1.56 -0.38 -2.50; Zn 20: 2.64 0.54 1.31; O 78: -2.36 1.72 -0.77; Zn 50: -1.83 -0.16 2.82; Zn 14: -0.19 -1.32 -3.13; O 146: 0.04 2.16 -2.64; Zn 54: -0.63 2.81 1.97; O 108: -0.87 -3.36 0.54; Zn 56: -1.09 3.11 -1.29; O 127: -0.37 -1.55 3.17; Ga 2: 2.22 -2.02 -1.98; O 117: 0.61 -2.89 -2.07; O 87: -0.02 3.70 0.39; O 72: -1.14 1.55 3.24; Zn 57: 1.89 3.49 -0.25", "atoms": [{"line": "O 1s of atom 96", "is": "the most changed O within 4 Å", "neighbours_(and_how_many_O_each_metal_has)": "Zn at 1.96 Å (4 O), Zn at 1.97 Å (3 O), Zn at 2.05 Å (4 O), Zn at 2.09 Å (4 O)", "from_the_defect_Å": 2.95, "in_the_perfect_film": "Zn at 1.94 Å (4 O), Zn at 2.01 Å (4 O), Zn at 2.02 Å (4 O), Zn at 2.03 Å (4 O)", "moved_from_there_Å": 0.1, "initial-state_shift_in_r²SCAN_eV": 0.37, "of_which_the_change_from_the_perfect_film_eV": 0.41, "shift_with_the_hole_eV": {"r²SCAN": 0.16, "LAK": 0.15, "HSE06": 0.17}}, {"line": "Ga 2p of atom 5", "is": "a metal with a share of the trapped electrons", "neighbours": "O at 1.87, 1.90 and 1.94 Å; nearest metal Ga at 2.51 Å", "from_the_defect_Å": 1.76, "in_the_perfect_film": "O at 1.84, 1.86, 1.88 and 1.88 Å; nearest metal Zn at 2.95 Å", "moved_from_there_Å": 0.2, "s_electrons_gained_in_r²SCAN": 0.09, "initial-state_shift_in_r²SCAN_eV": 0.26, "of_which_the_change_from_the_perfect_film_eV": 0.07, "shift_with_the_hole_eV": {"r²SCAN": -0.24, "LAK": -0.26, "HSE06": -0.29}}, {"line": "Ga 2p of atom 9", "is": "a metal with a share of the trapped electrons", "neighbours": "O at 1.86, 1.87 and 1.88 Å; nearest metal Ga at 2.51 Å", "from_the_defect_Å": 1.58, "in_the_perfect_film": "O at 1.83, 1.84, 1.84 and 1.86 Å; nearest metal Ga at 3.00 Å", "moved_from_there_Å": 0.32, "s_electrons_gained_in_r²SCAN": 0.06, "initial-state_shift_in_r²SCAN_eV": -0.04, "of_which_the_change_from_the_perfect_film_eV": 0.17, "shift_with_the_hole_eV": {"r²SCAN": -0.48, "LAK": -0.51, "HSE06": -0.52}}], "other_atoms_within_4_Å": {"columns": "the atom (and its neighbours), its distance from the defect in Å, its initial-state shift in r²SCAN, and the change in that from the perfect film, in eV", "rows": ["Zn 16 (3 O, was 4 O) 2.48 0.84 0.93", "O 73 (GaZn2) 2.72 -0.03 0.04", "O 143 (GaZn3) 2.72 0.57 0.01", "O 125 (GaZn2) 2.79 -0.41 -0.23", "O 115 (Ga2Zn) 2.97 0.04 -0.09", "Zn 20 (4 O) 3.00 0.03 0.14", "O 78 (Ga2Zn) 3.02 -0.42 -0.24", "Zn 50 (4 O) 3.37 -0.35 0.08", "Zn 14 (4 O) 3.40 0.08 -0.06", "O 146 (GaZn3) 3.41 0.12 -0.12", "Zn 54 (4 O, was 3 O) 3.49 0.72 0.04", "O 108 (GaZn2) 3.51 0.18 0.34", "Zn 56 (4 O) 3.53 -0.10 -0.01", "O 127 (Zn4) 3.55 -0.25 0.24", "Ga 2 (4 O) 3.60 0.01 -0.02", "O 117 (Ga2Zn) 3.60 -0.02 -0.03", "O 87 (Zn4) 3.72 0.38 -0.01", "O 72 (Zn4) 3.77 -0.19 0.00", "Zn 57 (4 O) 3.98 0.17 -0.01"]}, "initial-state_shifts_in_r²SCAN_of_the_cell's_77_O": {"mean_change_from_the_perfect_film_of_the_12_within_4_Å_eV": 0.03, "greatest_eV": {"here": 0.9, "at_the_same_sites_in_the_perfect_film": 0.91}, "number_over_+0.8_eV": {"here": 1, "at_the_same_sites_in_the_perfect_film": 1}}, "mean_seconds_for_one_hole_on_16_vCPUs,_with_the_last_two_starting_from_r²SCAN's_orbitals": {"the start in PBEsol": 248, "r²SCAN": 345, "LAK": 431, "HSE06": 2614}, "run_times": ["r²SCAN ground state, with core levels and field gradients, in VASP, 2 runs (149 to 150 atoms): 489 to 571 s each on 16 vCPUs (AMD EPYC, Intel Xeon).", "single points with a core hole in r²SCAN, then LAK, then HSE06, in VASP, 3 runs (149 atoms): 2,910 to 4,316 s each on 16 vCPUs (AMD EPYC).", "LAK ground state, with core levels and field gradients, in VASP (149 atoms): 541 s on 16 vCPUs (Intel Xeon).", "HSE06 ground state, with core levels and field gradients, in VASP (149 atoms): 2,430 s on 16 vCPUs (AMD EPYC)."]}